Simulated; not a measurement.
{"formula": "Rh2UO6", "space_group": "P4_2/mnm", "property": "phonon spectrum", "method": {"name": "harmonic phonons by finite displacements in r²SCAN", "program": "The DFT code for the forces and phonopy 4.13 for the interpolation, with our own scripts for the force constants and sums", "known_error": "In our tests of r²SCAN on insulators without moments, the highest optical frequency at Γ, without any longitudinal shift, was typically 1.3% from the measured one (91 crystals) and the entropy at 298 K 1.2% (62), with nine in ten within about 6 and 4%, but one soft polar mode was 30% too low."}, "notes": ["The force constants are from frozen waves at 8 distinct wavevectors, on a superlattice that is at least 13 Å across.", "The LO–TO splitting is from Born charges and ε∞ found by perturbation theory with r²SCAN.", "The sums over the modes are given whether or not the crystal survives to each temperature, and leave out anharmonicity and thermal expansion.", "An instability between the calculated wavevectors could be missed, as could a weak one to a uniform strain.", "The Debye temperature is that of a Debye spectrum with the same mean frequency, and can lie far from the usual one, which rests on the sound waves.", "The dispersion's lines are in the reciprocal axes of the conventional cell, and run from Γ up to the wave that doubles the primitive cell. A point with * is interpolated, which is least sure for the lowest branches, and can make a real mode imaginary. At ζ = 0 the longitudinal modes have their shift for that direction.", "The vibrations are calculated without spin–orbit coupling, which can shift them with such heavy atoms.", "The remaining notes are on the crystal's structure and ground state.", "Where empty 5f levels set the gap, that in r²SCAN can be far narrower than a hybrid functional's, and we haven't tested it against measurement.", "With spin–orbit coupling a gap in r²SCAN is usually too narrow, so it needn't be nearer the real one than the gap without."], "values": {"has_imaginary_modes": false, "highest_frequency_cm-1": 728, "optical_frequencies_at_gamma_cm-1": [82, 90, 90, 134, 134, 155, 168, 168, 203, 205, 220, 224, 224, 242, 249, 249, 259, 273, 273, 275, 291, 291, 292, 321, 321, 328, 334, 431, 431, 463, 463, 498, 498, 501, 506, 514, 558, 558, 564, 567, 567, 570, 589, 617, 619, 634, 634, 684, 709, 717, 728], "frequencies_at_zone_boundary_cm-1": {"Z": [47, 47, 52, 52, 113, 113, 139, 139, 153, 153, 178, 178, 204, 204, 206, 206, 261, 261, 264, 264, 279, 279, 281, 281, 294, 294, 322, 322, 330, 330, 432, 432, 443, 443, 502, 502, 506, 506, 543, 543, 548, 548, 592, 592, 597, 597, 618, 618, 621, 621, 703, 703, 725, 725], "A": [86, 86, 102, 102, 128, 128, 132, 132, 182, 182, 197, 197, 201, 201, 215, 215, 217, 217, 239, 239, 266, 266, 279, 279, 281, 281, 329, 329, 356, 356, 438, 438, 452, 452, 508, 508, 511, 511, 547, 547, 550, 550, 565, 565, 602, 602, 625, 625, 644, 644, 690, 690, 716, 716], "M": [86, 86, 96, 96, 106, 106, 154, 154, 159, 159, 208, 208, 212, 212, 216, 216, 217, 217, 237, 237, 266, 266, 270, 270, 294, 294, 317, 317, 356, 356, 440, 440, 468, 468, 502, 502, 512, 512, 554, 554, 561, 561, 561, 561, 569, 569, 640, 640, 647, 647, 688, 688, 715, 715], "R": [95, 95, 117, 117, 118, 118, 150, 150, 178, 178, 180, 180, 199, 199, 216, 216, 235, 235, 235, 235, 279, 279, 287, 287, 299, 299, 312, 312, 345, 345, 465, 465, 470, 470, 493, 493, 518, 518, 528, 528, 533, 533, 568, 568, 606, 606, 643, 643, 647, 647, 682, 682, 696, 696], "X": [96, 96, 116, 116, 134, 134, 147, 147, 149, 149, 188, 188, 191, 191, 216, 216, 243, 243, 263, 263, 265, 265, 283, 283, 302, 302, 306, 306, 346, 346, 462, 462, 479, 479, 490, 490, 519, 519, 522, 522, 539, 539, 570, 570, 608, 608, 641, 641, 648, 648, 667, 667, 708, 708]}, "dispersion_cm-1": {"(ζ, 0, 0)": {"ζ = 0": [0, 0, 0, 82, 90, 91, 133, 133, 155, 168, 176, 203, 205, 220, 224, 232, 242, 249, 249, 259, 273, 273, 275, 291, 291, 292, 321, 325, 328, 334, 431, 431, 463, 471, 498, 498, 501, 506, 514, 558, 558, 564, 567, 569, 570, 589, 617, 619, 634, 684, 692, 709, 717, 728], "ζ = 1/4*": [48, 77, 91, 106, 107, 121, 125, 147, 149, 162, 166, 196, 197, 218, 221, 224, 234, 252, 256, 263, 266, 278, 282, 284, 297, 298, 301, 318, 339, 343, 446, 447, 454, 480, 488, 495, 510, 517, 523, 553, 555, 557, 562, 576, 577, 597, 609, 628, 643, 669, 688, 697, 713, 714], "ζ = 1/2": [96, 96, 116, 116, 134, 134, 147, 147, 149, 149, 188, 188, 191, 191, 216, 216, 243, 243, 263, 263, 265, 265, 283, 283, 302, 302, 306, 306, 346, 346, 462, 462, 479, 479, 490, 490, 519, 519, 522, 522, 539, 539, 570, 570, 608, 608, 641, 641, 648, 648, 667, 667, 708, 708]}, "(ζ, ζ, 0)": {"ζ = 0": [0, 0, 0, 82, 90, 91, 133, 133, 155, 168, 176, 203, 205, 220, 224, 232, 242, 249, 249, 259, 273, 273, 275, 291, 291, 292, 321, 325, 328, 334, 431, 431, 463, 471, 498, 498, 501, 506, 514, 558, 558, 564, 567, 569, 570, 589, 617, 619, 634, 684, 692, 709, 717, 728], "ζ = 1/4": [50, 68, 94, 116, 123, 140, 142, 144, 155, 164, 167, 193, 200, 201, 211, 232, 239, 240, 258, 259, 265, 271, 275, 281, 284, 306, 307, 323, 339, 350, 435, 462, 466, 487, 489, 500, 508, 513, 521, 542, 552, 559, 563, 568, 591, 603, 608, 637, 646, 650, 691, 693, 703, 716], "ζ = 1/2": [86, 86, 96, 96, 106, 106, 154, 154, 159, 159, 208, 208, 212, 212, 216, 216, 217, 217, 237, 237, 266, 266, 270, 270, 294, 294, 317, 317, 356, 356, 440, 440, 468, 468, 502, 502, 512, 512, 554, 554, 561, 561, 561, 561, 569, 569, 640, 640, 647, 647, 688, 688, 715, 715]}, "(0, 0, ζ)": {"ζ = 0": [0, 0, 0, 82, 90, 90, 133, 133, 155, 168, 168, 203, 205, 224, 224, 239, 242, 249, 249, 259, 273, 273, 275, 291, 291, 292, 321, 321, 328, 334, 431, 431, 463, 463, 498, 498, 501, 506, 523, 558, 558, 564, 567, 567, 589, 592, 617, 619, 634, 634, 700, 709, 717, 728], "ζ = 1/4*": [24, 24, 59, 75, 75, 100, 145, 145, 150, 171, 171, 180, 193, 216, 216, 226, 254, 254, 259, 269, 269, 270, 280, 289, 292, 292, 321, 321, 328, 332, 431, 431, 452, 452, 501, 503, 503, 504, 529, 551, 551, 557, 582, 582, 590, 592, 618, 619, 629, 629, 701, 706, 721, 727], "ζ = 1/2": [47, 47, 52, 52, 113, 113, 139, 139, 153, 153, 178, 178, 204, 204, 206, 206, 261, 261, 264, 264, 279, 279, 281, 281, 294, 294, 322, 322, 330, 330, 432, 432, 443, 443, 502, 502, 506, 506, 543, 543, 548, 548, 592, 592, 597, 597, 618, 618, 621, 621, 703, 703, 725, 725]}}, "density_of_states": {"bin_width_cm-1": 40, "percent_of_modes": [0, 2, 6, 8, 9, 8, 9, 9, 5, 0, 1, 6, 7, 8, 6, 5, 4, 6, 0]}, "mean_frequency_cm-1": 372, "mean_frequency_by_element_cm-1": {"Rh": 246, "U": 157, "O": 450}, "debye_temperature_of_the_mean_frequency_K": 714, "widest_gap_cm-1": 75, "branch_groups": [{"branches": 30, "range_cm-1": [0, 356], "kinetic_energy_percent": {"O": 45, "Rh": 36, "U": 19}}, {"branches": 24, "range_cm-1": [431, 728], "kinetic_energy_percent": {"O": 94}}], "zero_point_energy_meV_per_atom": 69.2, "vibrational_free_energy_meV_per_atom": {"50 K": 69, "100 K": 68, "200 K": 60, "298 K": 44, "600 K": -38, "1000 K": -202}, "vibrational_entropy_J_per_K_mol_atoms": {"50 K": 1.0, "100 K": 4.1, "200 K": 11.6, "298 K": 18.3, "600 K": 33.1, "1000 K": 45.2}, "isochoric_heat_capacity_J_per_K_mol_atoms": {"50 K": 2.4, "100 K": 7.2, "200 K": 14.6, "298 K": 18.7, "600 K": 23.0, "1000 K": 24.2}, "isochoric_specific_heat_at_298_K_J_per_g_K": 0.312, "mean_on_site_force_constant_N_per_m": {"Rh": 454, "U": 530, "O": 220}, "rms_displacement_along_one_axis_at_298_K_Å": {"Rh": 0.054, "U": 0.055, "O": 0.08}, "rms_displacement_along_one_axis_at_0_K_Å": {"Rh": 0.029, "U": 0.025, "O": 0.055}, "rms_displacement_by_axis_at_298_K_Å": {"Rh": {"c": 0.052, "perpendicular to c": 0.055}, "U": {"c": 0.051, "perpendicular to c": 0.056}, "O": {"c": 0.069, "perpendicular to c": 0.085}}}, "structure": {"cell": {"a": 4.765, "c": 9.367}, "sites": [["Rh", "4e", 0, 0, 0.3304], ["U", "2a", 0, 0, 0], ["O", "4f", 0.3131, 0.3131, 0], ["O", "8j", 0.2985, 0.2985, 0.3322]], "relaxed_in": "r²SCAN", "starting_structure": "a calculated one from the Materials Project"}, "ground_state": {"method": "r²SCAN", "program": "dft", "energy_above_hull_meV_per_atom": 0, "magnetic_order": "none"}, "notes_on_the_results": {"notes": ["The optical frequencies at Γ are without the shift of the longitudinal modes, which takes none above the highest.", "The zone's boundary is listed only where a wave doubles the cell. The softest mode there has 52% of its kinetic energy on U, 33% on Rh and 15% on O, and moves the atoms mostly perpendicular to c. U moves furthest."]}, "run_times": {"this_property": ["r²SCAN single point (18 atoms, 432 k-points): 70 s on 4 vCPUs (Intel Xeon).", "r²SCAN single point, 59 runs: from 34 s (18 atoms, 432 k-points) to 8.0 min (72 atoms, 108 k-points) on 16 vCPUs (Intel Xeon), summing to 3.3 h.", "r²SCAN DFPT permittivity and Born charges with their ground state (18 atoms, 192 k-points, 384-point k-mesh for the field's response in a reduced basis): 2.9 min on 16 vCPUs (AMD EPYC).", "phonopy, phonon spectrum and thermal properties from given force constants (18 atoms): 5 s on 4 vCPUs (Intel Xeon).", "phonopy, phonon density of states from given force constants (18 atoms): 2 s on 4 vCPUs (Intel Xeon).", "phonopy, phonon dispersion from given force constants (18 atoms): 1 s on 4 vCPUs (Intel Xeon).", "Together these used 54 vCPU-hours."]}}